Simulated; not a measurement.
{"formula": "Y2MgNi2", "space_group": "Immm", "property": "electric field gradients and quadrupole couplings", "method": {"name": "r²SCAN", "program": "our DFT code", "known_error": "In our tests on 74 crystals, 83 quadrupole couplings of various elements lay typically 10% from the measured ones, and within 25% four times in five, though small ones can be far off."}, "notes": ["The gradients are for atoms at rest. Vzz is the tensor's principal value of largest size. A coupling is the size of eQVzz/h, for the isotope's tabulated quadrupole moment Q (Stone, IAEA, INDC(NDS)-0833, 2021).", "The gradient at Ni is less sure than the known error says. In our repeats of gradients over 0.3 × 10²¹ V/m² that passed our other checks, our DFT code's and VASP's sizes differed by over a quarter at 17 of 48 sites of Ni and 12 of 44 of Ir, against 4% of all others."], "caution": "Some of these results are doubtful; see the notes after them.", "structure": {"cell": {"a": 4.35, "b": 5.635, "c": 8.122}, "sites": [["Y", "4i", 0, 0, 0.2925], ["Mg", "2b", 0, 0.5, 0.5], ["Ni", "4g", 0, 0.2896, 0]], "relaxed_in": "r²SCAN", "starting_structure": "a calculated one from the Alexandria database"}, "values": {"sites": {"Y": {"Vzz_1e21_V_per_m2": 2.83, "asymmetry": 0.03}, "Mg": {"Vzz_1e21_V_per_m2": 2.31, "asymmetry": 0.33, "Vzz_axis": "along c", "isotope": "25Mg", "quadrupole_coupling_size_MHz": 11.1, "highest_NQR_line_MHz": 3.26}, "Ni": {"Vzz_1e21_V_per_m2": 2.9, "asymmetry": 0.58, "isotope": "61Ni", "quadrupole_coupling_size_MHz": 11.4, "highest_NQR_line_MHz": 5.98}}}, "ground_state": {"method": "r²SCAN", "program": "our DFT code", "energy_above_hull_meV_per_atom": 27, "magnetic_order": "none"}, "notes_on_the_results": {"notes": ["At Y and Ni, a coarser mesh of k-points may change the gradient by up to a quarter, or by 0.04 × 10²¹ V/m² where it is small.", "The remaining notes are on the crystal's structure and ground state.", "Another structure of this formula, one from the Materials Project in space group P4/mbm, lies 22 meV per atom below the crystal."]}, "run_times": {"this_property": ["Our DFT code, r²SCAN single point with electric field gradients (5 atoms, 4,000 k-points): 21 s on 16 vCPUs (Intel Xeon).", "Our DFT code, r²SCAN single point with electric field gradients (5 atoms, 1,944 k-points): 27 s on 4 vCPUs (Intel Xeon).", "Together these used 7.4 vCPU-minutes."]}}